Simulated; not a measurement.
{"formula": "ZnSb", "space_group": "Pbca", "property": "orbital make-up of the electronic states", "method": {"name": "r²SCAN+rVV10, with Löwdin's projections of the states", "program": "our DFT code", "known_error": "In our tests on 61 crystals, our DFT code and VASP agreed within 0.05 eV on a centre and 1 point on a share nine times in ten, but another choice of orbitals often changes a share by 10 to 60% of itself, and typically moves a centre by 0.1 eV, or by 0.3 for an early metal's d and 0.7 for a metal's p."}, "notes": ["Our DFT code projects the states on free atoms' orbitals, made orthogonal by Löwdin's method, and our own script averages over energy, so counts and shares are approximate.", "A shell's centre is the mean energy of the middle 80% of its filled states, over all its element's atoms, and its marks are the means around their 10% and 90% points. Its count includes its share of the bonds, so a formally empty shell has one too.", "In our tests against measurement (in arXiv:1505.05245 and arXiv:2007.11150), r²SCAN put the d states of Zn and Cd 1.6 to 3.2 eV too high.", "Energies are from the valence-band top, and states are counted down to −17 eV. A shell may have gaps between its marks, so its centre is a mean and needn't be a level. Weight in a distant band can pull a mark far out, and the centre too.", "The shares of the highest filled and the lowest empty state are means over any states that are degenerate with them. Those within 0.3 eV can differ, since a flatter band nearby can outweigh that state.", "The rest of the states lies in shells that aren't named, such as most elements' outer s, or in no orbital, as between the atoms. At the lowest empty state it is so large that the named shells are a poor description. Most metals' empty p shells aren't projected on, so their neighbours' counts and shares take in part of that weight.", "These states are calculated without spin–orbit coupling, which would split Sb 5p, and could mix or swap the make-up of the band edges.", "The remaining notes are on the crystal's structure and ground state.", "A crystal with this formula and space group has been made, but this one began from another, predicted structure, and needn't have the same arrangement of atoms.", "The ground state's two gaps alone don't show whether spin–orbit coupling has inverted the bands."], "caution": "The crystal's structure or ground state is in some doubt; see the notes after the results.", "values": {"filled_shells": {"Zn 3d": {"electrons_per_atom": 10.0, "centre_eV": -7.52, "lower_mark_eV": -7.8, "upper_mark_eV": -7.2}, "Sb 5s": {"electrons_per_atom": 1.8, "centre_eV": -9.51, "lower_mark_eV": -11.2, "upper_mark_eV": -4.6}, "Sb 5p": {"electrons_per_atom": 4.0, "centre_eV": -2.87, "lower_mark_eV": -6.4, "upper_mark_eV": -0.9}}, "shares_within_0.3_eV_of_the_valence_band_top_percent": {"Sb 5p": 85, "Zn 3d": 3, "Sb 5s": 1, "the rest": 11}, "shares_within_0.3_eV_of_the_conduction_band_bottom_percent": {"Sb 5p": 50, "Sb 5s": 13, "Zn 3d": 1, "the rest": 37}, "shares_of_the_highest_filled_state_percent": {"Sb 5p": 84, "Zn 3d": 3, "the rest": 12}, "shares_of_the_lowest_empty_state_percent": {"Sb 5s": 35, "Sb 5p": 22, "Zn 3d": 1, "the rest": 43}}, "structure": {"cell": {"a": 6.41, "b": 8.239, "c": 7.627}, "sites": [["Zn", "8c", 0.0938, 0.1114, 0.0921], ["Sb", "8c", 0.1519, 0.1097, 0.432]], "relaxed_in": "r²SCAN+rVV10", "starting_structure": "a calculated one from the Open Quantum Materials Database"}, "ground_state": {"method": "r²SCAN+rVV10", "program": "our DFT code", "energy_above_hull_meV_per_atom": 0, "magnetic_order": "none"}, "notes_on_the_results": {"notes": ["The remaining notes are on the crystal's structure and ground state.", "In r²SCAN+rVV10, a gap as narrow as this crystal's is often half the real one, or less."]}, "run_times": {"this_property": ["Our DFT code, r²SCAN+rVV10 single point with density of states (16 atoms, 80 k-points, 504-point k-mesh for the density of states): 46 s on 16 vCPUs (AMD EPYC)."]}}